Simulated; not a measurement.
{"formula": "Rh2PtSn2", "space_group": "Cmc2_1", "property": "plasma frequency and Fermi velocity", "method": {"name": "r²SCAN", "program": "The DFT code and BoltzTraP2 26.3.1", "known_error": "In our tests on 28 metals, its plasma frequencies missed the measured ones by 13% in the median and were mostly too high, most of all in the magnets Fe and FeSn, at 1.7 and 2.6 times the measured."}, "notes": ["BoltzTraP2 interpolated the bands from 564 irreducible k-points. The sums over the Fermi surface are at 300 K, without spin–orbit coupling. The plasma frequency is Drude's, unscreened. All electrons are taken to have one mean free path λ, which isn't calculated. Correlations that make electrons heavier are left out."], "values": {"plasma_frequency_eV": 3.09, "rms_fermi_velocity_1e5_m_per_s": 3.93, "resistivity_times_mean_free_path_1e-16_ohm_m2": 21.9, "lowest_plasma_frequency_eV": 2.48, "highest_plasma_frequency_eV": 3.39, "resistivity_times_mean_free_path_along_best_axis_1e-16_ohm_m2": 19.1, "resistivity_times_mean_free_path_along_worst_axis_1e-16_ohm_m2": 30.4}, "structure": {"cell": {"a": 4.145, "b": 14.512, "c": 5.663}, "sites": [["Rh", "4a", 0, 0.0202, 0], ["Rh", "4a", 0, 0.1756, 0.3925], ["Pt", "4a", 0, 0.3838, 0.2215], ["Sn", "4a", 0, 0.2053, 0.9144], ["Sn", "4a", 0, 0.4297, 0.7565]], "relaxed_in": "r²SCAN", "starting_structure": "a calculated one from the Alexandria database"}, "ground_state": {"method": "r²SCAN", "program": "dft", "energy_above_hull_meV_per_atom": 70, "magnetic_order": "none"}, "notes_on_the_results": {"notes": ["The plasma frequency is 3.39 eV along a, 3.32 along c and 2.48 along b, with a root mean square of 3.09. On their own k-mesh, these sums have 0.40 states per eV and atom at the Fermi level.", "The resistivity times λ is 19.1 × 10⁻¹⁶ Ω m² along c, 19.3 along a and 30.4 along b, with a harmonic mean of 21.9."]}, "run_times": {"this_property": ["r²SCAN single point with band energies, 5 runs (10 atoms, 288 k-points): from 12 s (bands at 99 k-points) to 33 s (bands at 564 k-points) on 16 vCPUs (AMD EPYC), summing to 2.0 min.", "BoltzTraP2, band interpolation and Boltzmann transport, 3 runs (10 atoms, 6 bands): from 3 s (99 irreducible k-points) to 4 s (564 irreducible k-points) on 4 vCPUs (AMD EPYC), summing to 11 s.", "Together these used 32 vCPU-minutes."]}}